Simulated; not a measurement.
{"formula": "Bi3B5O12", "space_group": "Pnma", "property": "point defect", "of": {"defect": "Pb on Bi's site", "site": ["Bi", "4c", 0.0374, 0.25, 0.1857]}, "method": {"name": "r²SCAN+rVV10 supercell at one k-point, searched from several starting structures in PBEsol, relaxed in VASP, given its energies by single points in our DFT code, corrected for its size, and set against HSE06's band edges", "program": "VASP 6.6.1 for the supercells' structures, with our DFT code for their energies, our DFT code for the band edges and the permittivity, and pydefect 0.10.1 for the correction", "known_error": "Twenty-four acceptors' levels were 0.26 eV from measured ones on average, and mostly too deep, and localised holes were up to 0.8 eV too deep; formation energies were 0.5 eV off for Schottky and Frenkel pairs, nearly all in halides, and a like calculation of neutral oxygen vacancies was 0.8 eV off. All those tests but the oxygen vacancies' had VASP's energies for the supercells, and not our DFT code's. The cells weren't relaxed again in our DFT code, which would usually change the energies only slightly. A capture's relaxation and emission peak are more sensitive to that."}, "notes": ["Charges from +1 to −1 were calculated, in a supercell of 160 atoms whose images lie 10.1 Å apart. There, at one mean-value k-point, away from Γ, VASP relaxed eleven defect structures with PBEsol, and then, with r²SCAN+rVV10, the best at each charge that the defect held. A relaxation stops, often at its first step in the second functional, once it is predicted to gain under 4 meV more in the first or 8 meV in the second, and that gain is counted. One that runs out of steps may have up to 50 meV left. The size correction (after Kumagai and Oba) uses a static permittivity of 9.3 to 16.3 by axis. Of two sites it is on the one that is lowest at a charge of −1, by 0.29 eV in PBEsol. Its other charges were started only there, and on another site its levels may differ.", "Spin–orbit coupling is left out, and could move a level in the 6p shell of Pb by half an eV or more, though hardly one in its 6s shell.", "Only the nearest neighbours are listed, so longer bonds may be left out. In such a compound of Bi, HSE06's gap may be too wide as well as too narrow, and the levels' depths err with it. The edges' error also passes into the formation energies of charged states, and of those with a shallow or localised carrier.", "The remaining notes are on the crystal's structure and ground state.", "Without spin–orbit coupling, a wide gap in r²SCAN+rVV10 of an oxide of Bi is typically within about 10% of the measured edge of absorption.", "With spin–orbit coupling a gap in r²SCAN+rVV10 is usually too narrow, so it needn't be nearer the real one than the gap without."], "caution": "Some of these results are doubtful; see the notes after them.", "values": {"host_band_gap_eV": 4.7, "stable_charges": [0, -1], "further_charges_may_be_stable": true, "transition_levels": [{"charges": "0/-1", "above_valence_band_eV": 0.85, "below_conduction_band_eV": 3.85, "kind": "hole localised at the defect"}], "formation_energy_with_fermi_level_at_valence_band_top_eV": {"+1": 1.52, "0": 1.46, "-1": 2.31}, "formation_energy_with_fermi_level_in_mid_gap_eV": -0.04, "growth_for_these_energies": {"favours_the_defect": "most", "chemical_potentials_from_elements_at_0_K_eV": {"Pb": -1.76, "Bi": -1.88}, "in_equilibrium_with": ["the phases into which the crystal would decompose, in its place", "O₂ gas at 1000 K and 1 bar", "solid BiB₃O₆ from the Materials Project", "solid Bi₄B₆O₁₅ from the Materials Project", "solid PbB₄O₇ from the Materials Project"]}, "unpaired_electrons": {"0": 1, "-1": 0}, "capture_of_a_carrier": {"charge_before": 0, "captures": "electron", "zero_phonon_line_eV": 3.85, "relaxation_energy_eV": 1.39, "mean_phonon_energy_meV": 73, "huang_rhys_factor": 19.0, "classical_barrier_to_nonradiative_capture_eV": 1.09, "emission_peak_if_radiative_eV": 2.46, "emission_width_at_300_K_eV": 0.8}}, "structure": {"cell": {"a": 6.524, "b": 7.714, "c": 18.446}, "sites": [["Bi", "4c", 0.0374, 0.25, 0.1857], ["Bi", "8d", 0.0136, 0.5149, 0.5968], ["B", "4c", 0.2043, 0.25, 0.9888], ["B", "4c", 0.3315, 0.25, 0.4812], ["B", "4c", 0.4352, 0.25, 0.6109], ["B", "8d", 0.1285, 0.5954, 0.2313], ["O", "4c", 0.0291, 0.25, 0.0405], ["O", "4c", 0.1378, 0.25, 0.9141], ["O", "4c", 0.1849, 0.25, 0.4265], ["O", "4c", 0.276, 0.25, 0.5532], ["O", "4c", 0.3399, 0.25, 0.1476], ["O", "4c", 0.3789, 0.25, 0.7692], ["O", "8d", 0.1126, 0.5932, 0.1569], ["O", "8d", 0.1488, 0.057, 0.2666], ["O", "8d", 0.1739, 0.5914, 0.5011]], "relaxed_in": "r²SCAN+rVV10", "starting_structure": "a calculated one from the Materials Project"}, "ground_state": {"method": "r²SCAN+rVV10", "program": "our DFT code", "energy_above_hull_meV_per_atom": 16, "magnetic_order": "none"}, "notes_on_the_results": {"notes": ["Aligned by the mean electrostatic potential, HSE06's valence-band top lies 0.57 eV below r²SCAN+rVV10's, and its conduction-band bottom 0.31 eV above r²SCAN+rVV10's, whose gap is 3.82 eV with the supercell's settings. These values leave out spin–orbit coupling, which narrows the ground state's gap by 0.42 eV. Unless it is said below, a deep level stays put while those edges move, so its depth changes by that edge's shift.", "The formation energies and levels are from single points in our DFT code with r²SCAN+rVV10, at the same k-point, on the structures that VASP relaxed: the perfect cell's and the defect's at charges of +1, 0 and −1, and also as the trapped hole distorts it. The elements' energies are our DFT code's too, as the chemical potentials are. The structures, the spins, the orbitals that decide which states count and the relaxation that follows a capture are VASP's. So are r²SCAN's own gap and band edges above, and the energy by which the perfect crystal traps a carrier, which therefore compares only roughly with the energies here.", "At the level (0/−1) the hole is localised on a pair of O that were 2.46 Å apart. Its energy is taken from the orbital that it empties, in the distorted cell with that orbital filled, since r²SCAN would spread it out, and moves with the valence-band top from r²SCAN to HSE06. It isn't known whether the defect can turn positive, since no starting structure put a second hole into the first one's distortion.", "At a charge of −1, it has 4 O at 2.26 to 2.75 Å, where Bi had 4 O at 2.09 to 2.68 Å. At a charge of 0 the defect has the localised hole. It is shared by two O, which close from 2.46 to 2.20 Å and hold 50% and 40% of its orbital.", "At a charge of +1 it or the atoms near it can rearrange, but the best such structure that was found misses being stable by 0.06 eV where it comes nearest: it has 8 O at 2.42 to 2.82 Å and 1 B at 2.88 Å, where Bi had 5 O at 2.09 to 2.74 Å and 1 B at 2.86 Å, and lies 0.5 Å off the site, and 2 O atoms have moved 0.8 to 1.0 Å off their sites, and two O have formed a bond of 1.49 Å.", "These energies put the crystal 16 meV per atom above its competing phases of other formulas, which is within the functional's error, so it is taken as level with them, which narrows the chemical potentials' range or fixes them.", "At a charge of 0 the defect can capture an electron from the conduction-band bottom, which frees 3.85 eV. The atoms then move, by 3.9 amu^½ Å in mass-weighted distance, and give 1.39 eV to phonons, so the emission peaks at 2.46 eV. Of that relaxation, 0.23 eV is the correction for the cell's size, mostly for the ions' polarisation beyond it. The motion and its forces are only those within the cell. By the forces that set off that motion, the phonons' mean energy is 73 meV, and so the Huang–Rhys factor is 19. That makes the band 0.75 eV wide at half its height in the cold, and 0.80 eV at 300 K. The two states' parabolas cross 1.1 eV up, which is the classical barrier to capture without light. Any error in HSE06's gap passes into these energies. Stiff modes rule the phonons' mean energy, so the Huang–Rhys factor is a lower bound. The electron is taken from its band's edge, though by this method it first traps itself in this crystal, by 0.66 eV, which would lower the zero-phonon line by as much. In our tests in GaN, this method's emission peaks were 0.15 to 0.9 eV too low.", "By this method a hole also traps itself in the perfect crystal, by 0.62 eV, so no more than the rest of its depth binds it to the defect.", "O₂ is taken as no richer than at 1000 K and 1 bar, and all else is at 0 K. With the Fermi level less than 2.39 eV below the conduction-band bottom its energy is below zero, so it would form until it had pushed the Fermi level back.", "The remaining notes are on the crystal's structure and ground state.", "The ground state's band edges weren't searched for again with spin–orbit coupling, so its gap with that may be too wide."]}, "run_times": {"this_property": ["Our DFT code, r²SCAN single point, 2 runs (80 atoms): 17 s (12 k-points) and 36 s (48 k-points) on 16 vCPUs (AMD EPYC).", "Our DFT code, r²SCAN single point with band energies, 3 runs (80 atoms, 12 k-points): from 23 s (bands at 7 k-points) to 51 s (bands at 22 k-points) on 16 vCPUs, summing to 1.7 min.", "Our DFT code, HSE06 single point with band energies (80 atoms, 9 k-points, bands at 5 k-points): 8.7 min on 32 vCPUs (AMD EPYC).", "Our DFT code, r²SCAN single point with band energies (80 atoms, 30 k-points, bands at 4 k-points): 28 s on 16 vCPUs (Intel Xeon Platinum 8375C).", "Our DFT code, r²SCAN DFPT Γ-point phonons, permittivity and Born charges with their ground state (80 atoms, 12 k-points, further k-points of its own for the field's response): 4.8 min on 16 vCPUs (AMD EPYC).", "pydefect, finite-size charge corrections, 20 runs: 2 to 12 s each on 4 vCPUs, summing to 81 s.", "Our DFT code, r²SCAN+rVV10 single point, 5 runs (160 atoms, 1 k-point): from 72 s to 3.1 min (spin-polarised) on 4 vCPUs (Intel Xeon), summing to 8.4 min.", "Our DFT code, r²SCAN+rVV10 single point with band energies, 2 runs (80 atoms, 30 k-points): 2.0 min (bands at 12 k-points) and 2.8 min (bands at 4 k-points) on 4 vCPUs (Intel Xeon).", "Its runs, timed or not, include those on the perfect crystal, and any on an element, but not those behind its hull of competing phases."]}}